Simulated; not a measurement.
{"formula": "BaSn3", "space_group": "P6_3/mmc", "property": "phonon-limited electrical resistivity", "method": {"name": "Harmonic phonons and their coupling to the electrons by linear response in r²SCAN, without spin–orbit coupling, and then the Boltzmann equation, whose result our own script scales to the converged plasma energy", "program": "dft", "known_error": "In our tests it gave 0.35 to 1.6 times the measured resistivities of 37 compounds, and typically 0.85 times."}, "notes": ["The mesh of phonons stands for a supercell 15 Å wide. The electrons' smearing of 0.4 eV, with which the phonons were calculated, can hide a weak charge-density wave. For the sums over the Fermi surface, the phonons and their coupling were interpolated onto a much denser mesh.", "The resistivity that is given without an axis is the inverse of the conductivity's mean over directions, the mean free path is a mean too, and the plasma energy a root mean square.", "In our tests on 20 superconductors, λ in r²SCAN was typically 1.5 times the value inferred from experiment.", "The remaining notes are on the crystal's structure and ground state.", "r²SCAN puts grey tin, the reference for Sn, about 0.1 eV per atom too far below white tin, the metal (against the real difference in Mehl et al., arXiv:2010.07168). So a metal's formation energy can be about 0.1 eV too high for each Sn atom, as our fit to measured intermetallics also finds, with a wide scatter. That changes its energy above the hull only where elemental Sn is a competing phase."], "caution": "Some of these results are doubtful; see the notes after them.", "structure": {"cell": {"a": 7.424, "c": 5.415}, "sites": [["Ba", "2c", "1/3", "2/3", 0.25], ["Sn", "6h", 0.8617, 0.7234, 0.25]], "relaxed_in": "r²SCAN", "starting_structure": "a measured one from the Crystallography Open Database"}, "values": {"resistivity_300K_microohm_cm": 42, "resistivity_by_axis_300K_microohm_cm": {"a": 110, "c": 19}, "resistivity_rise_300K_percent_per_K": 0.34, "resistivity_77K_microohm_cm": 9.7, "resistivity_of_8nm_wire_along_best_of_three_axes_300K_microohm_cm": 21, "current_weighted_mean_free_path_300K_nm": 4.9, "drude_lifetime_300K_fs": 4.2, "electronic_thermal_conductivity_by_wiedemann_franz_300K_W_per_m_K": 17, "plasma_energy_eV": 5.2, "plasma_energy_by_axis_eV": {"a": 2.7, "c": 8.2}, "root_mean_square_fermi_speed_1e6_m_per_s": 0.94, "states_of_both_spins_at_fermi_level_per_eV_per_atom": 0.38, "electron_phonon_coupling_lambda": 0.77, "transport_electron_phonon_coupling": 1.02, "phonon_energy_below_which_half_of_the_transport_coupling_lies_meV": 7.1, "phonon_energy_below_which_half_of_the_resistivity_at_77K_lies_meV": 6.6}, "measured": ["Measured: resistivity 200 μΩ cm (single crystal, 300 K, four-probe)."], "ground_state": {"method": "r²SCAN", "program": "dft", "energy_above_hull_meV_per_atom": 28, "magnetic_order": "none"}, "notes_on_the_results": {"notes": ["The density of states is averaged over much less than 0.1 eV, and a mean over that range differs from it.", "In μΩ cm, the resistivity is 1207 times the transport coupling, λ_tr, over the square of the plasma energy in eV, times 0.99 for how fully 300 K excites the phonons, and times 0.95 for the rest: the current favours the states that scatter least, and the bands change within kT of the Fermi level. The rise with temperature and the value at 77 K are by Ziman's formula, which at 77 K lay 10 to 80% above the full Boltzmann equation in our tests.", "The wire is a square one along c, the best of three directions at right angles, whose walls scatter every electron diffusely. Wires in other directions may differ: in our two tests on cubic metals, they gave up to 7% more in NiAl, and about twice as much in ReO₃.", "The mean free path isn't scaled to the converged plasma energy, and its convergence with the mesh for the Fermi surface wasn't checked. With an eighth of the points on the mesh for the Fermi surface, the resistivity comes out 13% lower, and changes by up to 16% along single directions, and the wire's differs by 15%. That is usually mostly the coarser mesh's own error, and no error bar. The full mesh's density of states is within 3% of the converged one. The phonons' own mesh wasn't refined. At q = (0, 0, 0.5) and q = (0.5, 0, 0.5) in the reciprocal axes of the cell that is given, where a distortion would double the primitive cell, the phonons are merely interpolated, so an instability there could be missed.", "The remaining notes are on the crystal's structure and ground state.", "Learned potentials relaxed some other structures of this formula and put them higher, and DFT didn't calculate them, so one may still be lower."]}, "run_times": {"this_property": ["r²SCAN single point, 2 runs (8 atoms): 3 s (45 k-points) and 16 s (441 k-points) on 4 vCPUs (Intel Xeon 6975P-C).", "r²SCAN relaxation, 2 runs (8 atoms, 5 steps): 14 s (175 k-points) and 14 s (441 k-points) on 4 vCPUs (Intel Xeon 6975P-C).", "r²SCAN DFPT electron–phonon coupling with its ground state, Boltzmann resistivity and Eliashberg equations (8 atoms, 96 k-points, 12-point q-mesh, 2,592-point fine k- and q-mesh): 6.2 min on 60 vCPUs (AMD EPYC).", "Together these used 6.2 vCPU-hours."]}}